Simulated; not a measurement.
{"formula": "YInTeS", "space_group": "R3m", "property": "spin–orbit splittings at the band edges", "method": {"name": "r²SCAN with spin–orbit coupling", "program": "dft", "known_error": "In our tests on 11 semiconductors with no atom heavier than tellurium, r²SCAN's split-off energies were typically 5% under the measured ones (in Carrier and Wei, arXiv:cond-mat/0403409), while its gaps are usually too narrow, and its spin splittings have had only one test against measurement (Sakano et al., arXiv:1205.3005)."}, "notes": ["The bands, and so the gap, were made self-consistent with spin–orbit coupling, with no atom moved.", "Coordinates of k are in the reciprocal axes of the conventional cell.", "The remaining notes are on the crystal's structure and ground state.", "Without spin–orbit coupling, a narrow gap in r²SCAN+rVV10 of a compound of Sb, Te, Hg or Tl can be too wide as well as too narrow."], "values": {"r²SCAN_gap_without_the_coupling_eV": 1.04, "r²SCAN_gap_with_the_coupling_eV": 0.97, "valence_top_at": "zone-boundary point k = (0, 0, 1.5)", "conduction_bottom_at": "near k = (0.13, 0.44, 1)", "valence_spin_splitting_meV": 0, "valence_spin_splitting_coefficient_α_eV_Å": 0.13, "conduction_spin_splitting_meV": 32}, "structure": {"cell": {"a": 4.193, "c": 23.434}, "sites": [["Y", "3a", 0, 0, 0], ["In", "3a", 0, 0, 0.1602], ["Te", "3a", 0, 0, 0.5811], ["S", "3a", 0, 0, 0.3842]], "relaxed_in": "r²SCAN+rVV10", "starting_structure": "a calculated one from the Alexandria database"}, "ground_state": {"method": "r²SCAN+rVV10", "program": "dft", "energy_above_hull_meV_per_atom": 113, "magnetic_order": "none"}, "notes_on_the_results": {"notes": ["Without the coupling, the valence edge at the zone-boundary point k = (0, 0, 1.5) has three levels within 1.03 eV. With it, the second pair of levels there lies 822 meV lower than the first, and the third 1.41 eV lower. The closest fit to one threefold level has a split-off energy of 728 meV. That doesn't count as a value, since levels so far apart may be unrelated, and fit by chance.", "Without the coupling, the conduction edge isn't a threefold level that lies clear of the other bands, so it gets no split-off energy.", "Spins at the valence edge: the band's two branches lie within 1 meV of each other. Near the zone-boundary point k = (0, 0, 1.5) they part by 2αk, with a linear coefficient α of 0.13 eV Å across [0 0 1] and next to nothing along it. The spins circle round the point at right angles to k, in Rashba's pattern. Their component along any one axis makes up at most 50% of their squared length, with each direction of k weighted by its splitting squared. Rashba's pattern makes up 100% of the spins' squared length, with the same weights.", "Spins at the conduction edge: the band's two branches lie 32 meV apart. The edge lies 0.187 Å⁻¹ from the zone-boundary point k = (0, 0.5, 1), where time reversal makes them meet, and 38 meV lower than the band there. That is more than the splitting, so the edge has been moved by something else, and no linear coefficient describes it. Close to that point the band's branches part by 2αk, with α of 0.07 eV Å along [1 0 0], 0.06 roughly along [1 3 1], and next to nothing at right angles to both, which doesn't count as the edge's."]}, "run_times": {"this_property": ["r²SCAN single point, 2 runs (4 atoms): 5 s (100 k-points) and 7 s (392 k-points) on 4 vCPUs (AMD EPYC).", "r²SCAN single point with band energies, 2 runs (4 atoms, 100 k-points): 8 s (bands at 69 k-points) and 8 s (bands at 39 k-points) on 4 vCPUs (AMD EPYC).", "r²SCAN+SOC single point with band energies (4 atoms, 100 k-points, with a search for the band edges over many further k-points): 11 s on 16 vCPUs (AMD EPYC).", "Together these used 4.8 vCPU-minutes."]}}